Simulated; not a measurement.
{"formula": "Mn3Al5", "space_group": "I4/mmm", "property": "relaxed structure and formation energy", "method": {"name": "r²SCAN", "program": "dft", "known_error": "On magnetic metals in our tests, it missed measured formation enthalpies by 0.08 eV per atom and volumes by 2% on average. Its competing phases and elements may have used one too. Put on one zero, their energies agreed within 0.13 meV per atom in nine of ten, but about one magnetic run in fifty ended in another state."}, "notes": ["A learned potential took the relaxation's first steps, and DFT finished it. No distortion of lower symmetry was looked for, except any that an order of spins or orbitals brings, so the crystal may be unstable against one.", "The hull is built from a list of measured and predicted phases of these elements, in the same method. Most of those were relaxed by a learned potential and then loosely by DFT, which in a few left the potential's cell as it was.", "In our tests the cohesive energies of 22 transition metals missed by 0.4 eV per atom on average, and a compound carries its elements' errors in proportion.", "The states at the Fermi level are averaged over about 0.1 eV.", "A label such as Mn1 counts that element's sites, in the structure's order.", "The formation energy is relative to antiferromagnetic δ-Mn (lower in r²SCAN than its usual form) and fcc Al.", "Our list of phases has no other structure of this formula, so none was compared.", "A non-collinear magnetic order, of which none was calculated, may be lower.", "r²SCAN can give a metal moments that are too large, or that the real one lacks, and can choose the wrong order.", "r²SCAN's large moments on Mn made several metals' volumes over 5% too large in our tests."], "caution": "Some of these results are doubtful; see the notes after them.", "structure": {"cell": {"a": 3.879, "c": 14.979}, "sites": [["Mn", "2a", 0, 0, 0], ["Mn", "4e", 0, 0, 0.2495], ["Al", "2b", 0, 0, 0.5], ["Al", "8g", 0, 0.5, 0.1312]], "relaxed_in": "r²SCAN", "before_relaxation": {"source": "a calculated one from the Alexandria database", "space_group": "I4/mmm", "cell": {"a": 3.827, "c": 15.135}, "sites": [["Mn", "2a", 0, 0, 0], ["Mn", "4e", 0, 0, 0.2475], ["Al", "2b", 0, 0, 0.5], ["Al", "8g", 0, 0.5, 0.1328]]}}, "values": {"formation_energy_eV_per_atom": -0.283, "energy_above_hull_meV_per_atom": 0, "cohesive_energy_eV_per_atom": 3.74, "band_gap_eV": 0.0, "states_at_fermi_level_per_eV_per_atom": 0.29, "unenhanced_sommerfeld_coefficient_mJ_per_K2_per_mol_of_atoms": 0.67, "density_g_per_cm3": 4.42, "volume_Å3_per_atom": 14.09, "magnetic_order": "ferrimagnetic", "kind_of_order_is_decided_in_this_method": true, "net_moment_μB_per_formula_unit": 2.79, "dimensions_of_bonding": 3, "is_polar": false, "nearest_neighbours_Å": {"Mn–Al": 2.63}, "neighbours": {"Mn1": "12 Al (4 at 2.74 and 8 at 2.76 Å) [cuboctahedron]", "Mn2": "8 Al (4 at 2.63 and 4 at 2.64 Å) and 4 Mn at 2.74 Å [cuboctahedron]", "Al1": "4 Mn at 2.74 Å and 8 Al at 2.76 Å [cuboctahedron]", "Al2": "6 Mn (2 at 2.63, 2 at 2.64 and 2 at 2.76 Å) and 6 Al (4 at 2.74 and 2 at 2.76 Å) [cuboctahedron]"}, "lowest_mixture_of_other_formulas": [{"formula": "MnAl", "space_group": "P4/mmm", "share_of_atoms": 0.536, "formation_energy_eV_per_atom": -0.324, "structure_is_from": "the Materials Project"}, {"formula": "Mn3Al10", "space_group": "P6_3/mmc", "share_of_atoms": 0.464, "formation_energy_eV_per_atom": -0.214, "structure_is_from": "the Materials Project"}], "energy_above_that_mixture_meV_per_atom": -10}, "notes_on_the_results": {"notes": ["The relaxed crystal is itself among the listed phases, one from Alexandria.", "Against the structure on which the magnetic orders were first compared, the lowest one's relaxation strains the crystal by up to 2.1% and shifts atoms by up to 0.06 Å.", "Its electrons could fill whole bands, but these overlap the next by at least 1.90 eV."]}, "run_times": {"relaxation_and_ground_state": ["The learned potential PET-OMat, first guess at the structure, which DFT may not use (8 atoms): 7 s on 4 vCPUs (Intel Xeon).", "r²SCAN single point, 9 runs (spin-polarised): from 6 s (8 atoms, 400 k-points, light settings) to 19 s (8 atoms, 800 k-points) on 4 vCPUs, summing to 1.8 min.", "r²SCAN single point, 2 runs (16 atoms, 200 k-points, spin-polarised, light settings): 4 to 7 s each on 16 vCPUs.", "r²SCAN single point, 2 runs (16 atoms, 288 k-points, spin-polarised, light settings): 3 s each on one H100 GPU.", "r²SCAN relaxation, 2 runs (8 atoms, spin-polarised, 5 steps): 6 s (400 k-points) and 10 s (800 k-points) on 16 vCPUs.", "r²SCAN relaxation (8 atoms, 400 k-points, spin-polarised, 7 steps): 11 s on 4 vCPUs (AMD EPYC 9R45).", "r²SCAN single point with band energies (8 atoms, 800 k-points, bands at 172 k-points, spin-polarised): 7 s on 16 vCPUs (AMD EPYC).", "Together these used 17 vCPU-minutes and 6 s of an H100."]}}